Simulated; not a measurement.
{"formula": "YPdGa", "space_group": "P-6m2", "property": "orbital make-up of the electronic states", "method": {"name": "r²SCAN, with Löwdin's projections of the states", "program": "our DFT code", "known_error": "In our tests on 61 crystals, our DFT code and VASP agreed within 0.05 eV on a centre and 1 point on a share nine times in ten, but another choice of orbitals often changes a share by 10 to 60% of itself, and typically moves a centre by 0.1 eV, or by 0.3 for an early metal's d and 0.7 for a metal's p."}, "notes": ["Our DFT code projects the states on free atoms' orbitals, made orthogonal by Löwdin's method, and our own script averages over energy, so counts and shares are approximate.", "A shell's centre is the mean energy of the middle 80% of its filled states, over all its element's atoms, and its marks are the means around their 10% and 90% points. Its count includes its share of the bonds, so a formally empty shell has one too.", "Energies are from the Fermi level, and states are counted down to −12 eV, or −17 for Y 4d, Ga 4s and Ga 4p. A shell may have gaps between its marks, so its centre is a mean and needn't be a level. Weight in a distant band can pull a mark far out, and the centre too.", "Densities of states are of both spins, and are converged to about 5%, except beside narrow peaks and in dips. Those at the Fermi level are averaged over about 0.1 eV, so beside a steep edge they take in its tail.", "The rest of the states lies in shells that aren't named, such as most elements' outer s, or in no orbital, as between the atoms. Most metals' empty p shells aren't projected on, so their neighbours' counts and shares take in part of that weight.", "The d shell of Y is wide enough to take in part of the neighbours' states, so its weight in the filled states and at the Fermi level can be too high."], "caution": "The crystal's structure or ground state is in some doubt; see the notes after the results.", "structure": {"cell": {"a": 4.408, "c": 3.599}, "sites": [["Y", "1a", 0, 0, 0], ["Pd", "1d", "1/3", "2/3", 0.5], ["Ga", "1f", "2/3", "1/3", 0.5]], "relaxed_in": "r²SCAN", "starting_structure": "a calculated one from the Alexandria database"}, "values": {"filled_shells": {"Y 4d": {"electrons_per_atom": 1.9, "centre_eV": -2.43, "lower_mark_eV": -6.2, "upper_mark_eV": -0.3}, "Pd 4d": {"electrons_per_atom": 9.3, "centre_eV": -3.29, "lower_mark_eV": -4.2, "upper_mark_eV": -2.1}, "Ga 4s": {"electrons_per_atom": 1.2, "centre_eV": -6.49, "lower_mark_eV": -7.8, "upper_mark_eV": -2.0}, "Ga 4p": {"electrons_per_atom": 2.4, "centre_eV": -2.2, "lower_mark_eV": -4.5, "upper_mark_eV": -0.3}}, "states_at_the_fermi_level_per_eV_per_atom": 0.55, "mean_states_per_eV_per_atom_in_ranges_from_the_fermi_level": {"−1.5 to 0 eV": 0.58, "−0.3 to 0 eV": 0.57, "0 to 0.3 eV": 0.61, "0 to 1.5 eV": 0.54}, "shares_at_the_fermi_level_percent": {"Ga 4p": 45, "Y 4d": 35, "Pd 4d": 13, "Ga 4s": 2, "the rest": 6}, "states_at_the_fermi_level_per_eV_per_atom_of_its_element": {"Y 4d": 0.58, "Pd 4d": 0.21, "Ga 4s": 0.037, "Ga 4p": 0.74}}, "ground_state": {"method": "r²SCAN", "program": "our DFT code", "energy_above_hull_meV_per_atom": 41, "magnetic_order": "none"}, "notes_on_the_results": {"notes": ["Within 1.5 eV of the Fermi level the density of states, per eV and atom and averaged over about 0.1 eV, is highest (0.79) at −0.85 eV. It stays above half of that from −1.13 to +1.38 eV. Within 1.5 eV of the Fermi level it is lowest (0.36) at −1.20 eV.", "The remaining notes are on the crystal's structure and ground state.", "The crystal lies 41 meV per atom above another structure of this formula, one from the Materials Project in space group Pnma."]}, "run_times": {"this_property": ["Our DFT code, r²SCAN single point with density of states (3 atoms, 810 k-points, 5,202-point k-mesh for the density of states): 24 s on 4 vCPUs (AMD EPYC)."]}}